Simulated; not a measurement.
{"formula": "La7In3", "space_group": "Immm", "property": "relaxed structure and formation energy", "method": {"name": "r²SCAN", "program": "dft", "known_error": "On alloys and other crystals with few anions or none in our tests, it missed measured formation enthalpies by 0.05 eV per atom and volumes by 1.5% on average. Its competing phases and elements may have used any of our builds. Put on one zero, their energies agreed within 0.13 meV per atom in nine of ten, but about one magnetic run in fifty ended in another state."}, "notes": ["A learned potential took the relaxation's first steps, and DFT finished it. No distortion of lower symmetry was looked for, except any that an order of spins or orbitals brings, so the crystal may be unstable against one.", "The hull is built from a list of measured and predicted phases of these elements, in the same method. Most of those were relaxed by a learned potential and then loosely by DFT, which in a few left the potential's cell as it was.", "The states at the Fermi level are averaged over about 0.1 eV.", "A label such as La1 counts that element's sites, in the structure's order.", "The formation energy is relative to double hcp La and tetragonal In.", "Our list of phases has no other structure of this formula, so none was compared."], "structure": {"cell": {"a": 5.549, "b": 7.088, "c": 16.586}, "sites": [["La", "2a", 0, 0, 0], ["La", "4j", 0.5, 0, 0.2947], ["La", "8l", 0, 0.2224, 0.4004], ["In", "2d", 0.5, 0, 0.5], ["In", "4i", 0, 0, 0.1977]], "relaxed_in": "r²SCAN", "before_relaxation": {"source": "a calculated one from the Alexandria database", "space_group": "Immm", "cell": {"a": 5.5, "b": 7.089, "c": 16.673}, "sites": [["La", "2a", 0, 0, 0], ["La", "4j", 0.5, 0, 0.2962], ["La", "8l", 0, 0.2285, 0.3975], ["In", "2d", 0.5, 0, 0.5], ["In", "4i", 0, 0, 0.1969]]}}, "values": {"formation_energy_eV_per_atom": -0.445, "energy_above_hull_meV_per_atom": 9, "cohesive_energy_eV_per_atom": 3.92, "band_gap_eV": 0.0, "states_at_fermi_level_per_eV_per_atom": 0.99, "unenhanced_sommerfeld_coefficient_mJ_per_K2_per_mol_of_atoms": 2.33, "density_g_per_cm3": 6.7, "volume_Å3_per_atom": 32.62, "magnetic_order": "none", "dimensions_of_bonding": 3, "is_polar": false, "nearest_neighbours_Å": {"La–La": 3.15, "La–In": 3.21}, "neighbours": {"La1": "4 In (2 at 3.28 and 2 at 3.54 Å) and 8 La at 3.78 Å [cuboctahedron]", "La2": "5 In (2 at 3.21, 1 at 3.40 and 2 at 3.55 Å) and 6 La (4 at 3.64 and 2 at 3.79 Å)", "La3": "8 La at 3.15 to 3.93 Å and 5 In (2 at 3.59, 1 at 3.71 and 2 at 3.77 Å)", "In1": "12 La (2 at 3.40, 2 at 3.54 and 8 at 3.59 Å) [cuboctahedron]", "In2": "11 La at 3.21 to 3.77 Å"}, "lowest_mixture_of_other_formulas": [{"formula": "La3In", "space_group": "P6_3/mmc", "share_of_atoms": 0.6, "formation_energy_eV_per_atom": -0.392, "structure_is_by_analogy": true}, {"formula": "La5In3", "space_group": "I4/mcm", "share_of_atoms": 0.4, "formation_energy_eV_per_atom": -0.547, "structure_is_by_analogy": true}], "energy_above_that_mixture_meV_per_atom": 9}, "notes_on_the_results": {"notes": ["The La₃In in the mixture lies 6 meV per atom below a measured form, which is in space group Pm-3m (COD 1538828).", "The relaxed crystal is itself among the listed phases, one from Alexandria.", "No lower state came from starting with parallel or opposed spins."]}, "run_times": {"relaxation_and_ground_state": ["The learned potential PET-MAD, first guess at the structure, which DFT may not use (10 atoms): 13 s on 4 vCPUs (Intel Xeon).", "r²SCAN single point, 14 runs (10 atoms): from 13 s (120 k-points, light settings) to 80 s (120 k-points, spin-polarised, light settings) on 4 vCPUs (AMD EPYC), summing to 12 min.", "r²SCAN single point, 4 runs (spin-polarised, light settings): from 16 s (20 atoms, 60 k-points) to 35 s (10 atoms, 120 k-points) on 16 vCPUs (AMD EPYC), summing to 1.8 min.", "r²SCAN relaxation (10 atoms, 144 k-points, 8 steps): 22 s on 16 vCPUs (AMD EPYC).", "r²SCAN single point with band energies (10 atoms, 144 k-points, bands at 136 k-points): 20 s on 16 vCPUs (AMD EPYC).", "Together these used 86 vCPU-minutes."]}}